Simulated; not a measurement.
{"formula": "BaYAgTe2S", "space_group": "Cmcm", "property": "band gap under pressure", "method": {"name": "r²SCAN+rVV10, from cells of slightly less and more volume with the shape and atoms relaxed, at 0 K", "program": "dft", "known_error": "In our tests of r²SCAN on nine mostly stiff crystals without moments, the gap's dE/d ln V was on average 1.0 eV from the measured one and its dE/dP 7 meV per GPa, though a soft crystal's error per GPa can be many times that."}, "notes": ["The slopes leave out spin–orbit coupling, which can change them.", "The remaining notes are on the crystal's structure and ground state.", "r²SCAN+rVV10 puts Cu's and Ag's filled d levels too high, so such a compound's gap is typically 0.6 to 1.1 eV too narrow, and can close.", "With spin–orbit coupling a gap in r²SCAN+rVV10 is usually too narrow, so it needn't be nearer the real one than the gap without."], "values": {"gap_slope_with_pressure_meV_per_GPa": -61.3, "gap_slope_with_log_volume_eV": 2.91, "least_direct_gap_slope_with_log_volume_eV": 2.05, "hydrostatic_bulk_modulus_GPa": 47.4}, "structure": {"cell": {"a": 4.404, "b": 14.74, "c": 10.723}, "sites": [["Ag", "4c", 0, 0.4791, 0.25], ["Ba", "4c", 0, 0.7298, 0.25], ["Y", "4a", 0, 0, 0], ["Te", "8f", 0, 0.3577, 0.0528], ["S", "4c", 0, 0.0692, 0.25]], "relaxed_in": "r²SCAN+rVV10", "starting_structure": "a calculated one from the Open Quantum Materials Database"}, "ground_state": {"method": "r²SCAN+rVV10", "program": "dft", "energy_above_hull_meV_per_atom": 37, "band_gap_eV": 1.15, "band_gap_with_spin_orbit_eV": 1.01, "magnetic_order": "none"}, "notes_on_the_results": {"notes": ["With 2% less and more volume (steps of 0.02 in ln V), and the shape and atoms relaxed, the pressure changes by +0.99 and −0.91 GPa, which is a bulk modulus of 47.4 GPa. Each 1% of volume changes a by 0.33%, b by 0.41% and c by 0.26%.", "The r²SCAN+rVV10 gap changes by −59 meV when squeezed and by +57 meV when stretched, so dE/d ln V is 2.91 eV and dE/dP is −61.3 meV per GPa.", "The least direct gap changes by −42 meV when squeezed and by +40 meV when stretched, so its dE/d ln V is 2.05 eV and its dE/dP is −43.2 meV per GPa."]}, "run_times": {"this_property": ["r²SCAN+rVV10 relaxation in a fixed cell, 6 runs (12 atoms, 120 k-points): from 11 s (4 steps) to 18 s (5 steps) on 16 vCPUs, summing to 83 s.", "r²SCAN+rVV10 single point with band energies, 3 runs (12 atoms, bands at 55 k-points): from 9 s to 10 s (both of those: 45 k-points) on 16 vCPUs (AMD EPYC), summing to 29 s.", "Together these used 30 vCPU-minutes."]}}